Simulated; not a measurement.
{"formula": "NaAg2F3", "space_group": "Pmmn", "property": "spin–orbit splittings at the band edges", "method": {"name": "r²SCAN with spin–orbit coupling", "program": "dft", "known_error": "In our tests on 11 semiconductors with no atom heavier than tellurium, r²SCAN's split-off energies were typically 5% under the measured ones (in Carrier and Wei, arXiv:cond-mat/0403409), while its gaps are usually too narrow, and its spin splittings have had only one test against measurement (Sakano et al., arXiv:1205.3005)."}, "notes": ["The bands, and so the gap, were made self-consistent with spin–orbit coupling, with no atom moved.", "The crystal has an inversion, which with time reversal keeps every level twofold, so no band's spins are split.", "Coordinates of k are in the reciprocal axes of the conventional cell.", "The remaining notes are on the crystal's structure and ground state.", "r²SCAN puts Cu's and Ag's filled d levels too high, so such a compound's gap is typically 1 to 2 eV too narrow, and can close."], "structure": {"origin_choice": 2, "cell": {"a": 3.239, "b": 10.715, "c": 4.731}, "sites": [["Na", "2a", 0.25, 0.25, 0.1863], ["Ag", "4e", 0.25, 0.5746, 0.3106], ["F", "2a", 0.25, 0.25, 0.6855], ["F", "4e", 0.25, 0.6029, 0.8154]], "relaxed_in": "r²SCAN", "starting_structure": "a calculated one from the Alexandria database"}, "values": {"r²SCAN_gap_without_the_coupling_eV": 0.81, "r²SCAN_gap_with_the_coupling_eV": 0.78, "valence_top_at": "near k = (0.44, 0, 0.5)", "conduction_bottom_at": "Γ", "valence_spin_splitting_meV": 0, "valence_spin_splitting_coefficient_α_eV_Å": 0, "conduction_spin_splitting_meV": 0, "conduction_spin_splitting_coefficient_α_eV_Å": 0}, "ground_state": {"method": "r²SCAN", "program": "dft", "energy_above_hull_meV_per_atom": 10, "magnetic_order": "none"}, "notes_on_the_results": {"notes": ["Without the coupling, neither edge is a threefold level that lies clear of the other bands, so no split-off energy is given."]}, "run_times": {"this_property": ["r²SCAN+SOC single point with band energies (12 atoms, 100 k-points, with a search for the band edges over many further k-points): 15 s on 16 vCPUs (Intel Xeon)."]}}